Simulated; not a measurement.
{"formula": "ScPd3", "space_group": "Pm-3m", "property": "orbital make-up of the electronic states", "method": {"name": "r²SCAN, with Löwdin's projections of the states", "program": "our DFT code", "known_error": "In our tests on 61 crystals, our DFT code and VASP agreed within 0.05 eV on a centre and 1 point on a share nine times in ten, but another choice of orbitals often changes a share by 10 to 60% of itself, and typically moves a centre by 0.1 eV, or by 0.3 for an early metal's d and 0.7 for a metal's p."}, "notes": ["Our DFT code projects the states on free atoms' orbitals, made orthogonal by Löwdin's method, and our own script averages over energy, so counts and shares are approximate.", "A shell's centre is the mean energy of the middle 80% of its filled states, over all its element's atoms, and its marks are the means around their 10% and 90% points. Its count includes its share of the bonds, so a formally empty shell has one too.", "Energies are from the Fermi level, and states are counted down to −12 eV, or −17 for Sc 3d. A shell may have gaps between its marks, so its centre is a mean and needn't be a level. Weight in a distant band can pull a mark far out, and the centre too.", "Densities of states are of both spins, and are converged to about 5%, except beside narrow peaks and in dips. Those at the Fermi level are averaged over about 0.1 eV, so beside a steep edge they take in its tail.", "The rest of the states lies in shells that aren't named, such as most elements' outer s, or in no orbital, as between the atoms. Most metals' empty p shells aren't projected on, so their neighbours' counts and shares take in part of that weight.", "The d shell of Sc is wide enough to take in part of the neighbours' states, so its weight in the filled states and at the Fermi level can be too high."], "values": {"filled_shells": {"Sc 3d": {"electrons_per_atom": 1.7, "centre_eV": -2.58, "lower_mark_eV": -4.5, "upper_mark_eV": -0.4}, "Pd 4d": {"electrons_per_atom": 9.3, "centre_eV": -2.72, "lower_mark_eV": -4.4, "upper_mark_eV": -0.9}}, "states_at_the_fermi_level_per_eV_per_atom": 0.59, "mean_states_per_eV_per_atom_in_ranges_from_the_fermi_level": {"−1.5 to 0 eV": 1.04, "−0.3 to 0 eV": 0.89, "0 to 0.3 eV": 0.36, "0 to 1.5 eV": 0.16}, "shares_at_the_fermi_level_percent": {"Pd 4d": 61, "Sc 3d": 16, "the rest": 23}, "states_at_the_fermi_level_per_eV_per_atom_of_its_element": {"Sc 3d": 0.39, "Pd 4d": 0.48}}, "structure": {"cell": {"a": 3.974}, "sites": [["Sc", "1a", 0, 0, 0], ["Pd", "3c", 0, 0.5, 0.5]], "relaxed_in": "r²SCAN", "starting_structure": "a measured one from the Crystallography Open Database"}, "ground_state": {"method": "r²SCAN", "program": "our DFT code", "energy_above_hull_meV_per_atom": 0, "magnetic_order": "none"}, "notes_on_the_results": {"notes": ["Within 1.5 eV of the Fermi level the density of states, per eV and atom and averaged over about 0.1 eV, is highest (1.91) at the lower end of that range. Within 1.5 eV of the Fermi level it is lowest (0.050) at +1.20 eV."]}, "run_times": {"this_property": ["Our DFT code, r²SCAN single point with density of states (4 atoms, 9×9×9 k-mesh, 17×17×17 k-mesh for the density of states): 8 s on 4 vCPUs (AMD EPYC)."]}}